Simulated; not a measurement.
{"film": "amorphous In–Ga–Zn oxide (In:Ga:Zn = 1:3:6)", "defect": "an oxygen vacancy", "method": "Plane-wave PAW DFT in VASP 6.6.1, with the potentials In_d, Ga_d_GW, Zn, O and H, at 450 eV, in a periodic amorphous cell of about 72 metal atoms, made self-consistent at the one k-point (¼, ¼, ¼). Each run begins with a rough one in PBEsol, which in a charged cell gives a BRMIX warning, as it starts from neutral atoms. Every run is a single point at a structure that r²SCAN relaxed in our DFT code, in a cell that a learned potential had quenched. A defect's structure is a minimum from a search about one site. It needn't be the lowest there, nor its charge the stable one. The cell has one defect for about 100 O, and a uniform background cancels any charge. Its O are matched to the perfect film's by the least movement, which also names any vacant site, and a distance from the defect is from the nearest of that site and its H. The O K edge is the absorption of X-rays by one O's 1s electron, in the dipole approximation, as the mean of three polarisations. The cell is made self-consistent, without spin, with a whole 1s electron or half of one taken from that O and from the cell, in the meta-GGA r²SCAN or LAK. With that density held, the empty levels are found at four special k-points. A line's energy is its level, plus the cost in total energy of the whole hole in the same functional, plus one constant for each method, which puts crystalline ZnO's highest peak at 537.6 eV, the median of seven published spectra, which span 1.1 eV. Lines are Gaussians, 1 eV wide at half height, and there are no vibrations or excitations of a second electron. Everything is for 528 to 548 eV. The edge is where the cross-section first reaches 0.25 Mb, the mean energy is weighted by it, and a peak is a maximum that stands out by 3% of the highest. An initial-state shift is the depth of r²SCAN's 1s level with no hole, less the mean in the perfect cell. For that, the levels of the half of the atoms that lie furthest from the defect are aligned with the perfect cell's. The O is the hydroxyl's, or at a vacancy the one within 4 Å whose level the vacancy changes most, up or down. It's compared with the O at the same site of the perfect film. A film's spectrum would be the mean over all its O. The initial-state shifts aren't corrected for the charged defect's periodic images or background. In, Ga and Zn count as bonded to O within 2.65, 2.35 and 2.5 Å, and to H within 2.45, 2.2 and 2.25, and H to O within 1.3.", "film's_making": "The film is modelled by 8 cubic, periodic and stoichiometric cells of 154 atoms, with no surface and no hydrogen of their own. A learned potential cooled each from a melt, at 10 K/ps from 1,900 to 700 K, at no pressure. r²SCAN relaxed the cells to zero pressure, though a cube keeps a shear stress of about 1 GPa, and aged them: it put a vacancy (neutral, and +2) or a proton at each O, or a hydride beside each metal atom, relaxed, undid that and relaxed again, and kept any form that was over 0.04 eV lower with no O–O or metal–metal bond. A wider search can still find lower ones. A sputtered or ALD film isn't made so, and its structure may differ.", "known_errors": "At three sites in r²SCAN with a whole hole, a 3×3×3 mesh in place of the four k-points changed the cross-section by 1% on average, and moved the edge and peaks by at most 0.1 eV, though a faint peak can come or go. No larger cell was tried, and no second code has repeated a spectrum.", "lab_check": "Six measured peaks of crystalline β-Ga₂O₃, In₂O₃ and Mg(OH)₂ were compared with our nearest ones. On the scale that we had fixed beforehand, from the highest peaks of ZnO and MgO, r²SCAN's with a whole hole were 1.0 eV off on average, or 30% of the peaks' spacing, which misses our bar of 15%. That matched different peaks of MgO, so after seeing the spectra we set the scale here on ZnO alone. On it the miss is 0.5 eV (15%) with a whole hole in either functional, which is no fresh test. Half a hole does as well on the oxides, but gives no separate first peak in the hydroxide. The heights weren't checked, and we found no measured spectrum of a film like these or of a defect.", "series": "O K edges: oxygen vacancies in amorphous In–Ga–Zn oxide (In:Ga:Zn = 1:3:6)", "cell": {"name": "cell 1, site 138", "atoms_with_no_defect": "In7 Ga21 Zn42 O84", "side_Å": 12.53, "film's_density_g/cm³": 5.44}, "charge": "+2", "metals_about_the_vacant_site_in_the_perfect_film": "Ga2Zn2", "atoms_within_4_Å_of_the_defect_or_described_below,_by_their_numbers_in_this_cell,_xyz_in_Å": "the vacant site: 0.00 0.00 0.00; Zn 69: -1.02 1.10 -1.84; Ga 15: 1.84 0.01 -1.56; Zn 50: -0.57 -2.24 1.06; O 134: -0.37 -0.77 2.63; O 126: 0.79 1.09 -2.50; O 108: 2.87 0.60 -0.27; O 84: -1.90 1.59 1.73; Ga 25: -0.47 1.04 2.81; O 123: -0.65 -2.87 -0.73; Zn 42: 2.47 1.22 1.51; O 147: -2.02 -0.37 -2.39; O 74: 0.98 1.98 2.34; O 86: 1.85 -1.68 -2.04; Zn 63: -3.06 -0.01 1.18; O 145: -1.75 2.63 -1.17; O 130: -2.47 -1.88 1.39; Zn 39: -1.43 -2.25 -2.36; Zn 34: 1.42 -1.47 3.09; O 79: 1.06 -3.02 1.96; Zn 66: -1.86 3.24 0.63", "about_this_form": ["A wider search in r²SCAN has since found a lower form at this site and charge."], "O": "atom 86", "is": "the most changed O within 4 Å", "neighbours_(and_how_many_O_each_metal_has)": "Ga at 1.76 Å (3 O), In at 2.08 Å (5 O), Zn at 2.11 Å (4 O)", "from_the_defect_Å": 3.23, "in_the_perfect_film": "Ga at 1.82 Å (4 O), In at 2.03 Å (5 O), Zn at 2.16 Å (5 O)", "moved_from_there_Å": 0.32, "initial-state_shift_in_r²SCAN_eV": 0.41, "of_which_the_change_from_the_perfect_film_eV": 0.62, "absorption_in_the_perfect_film": {"cross-section_in_Mb_at_every_0.5_eV_from_528_eV": {"r²SCAN, whole hole": "0.00 0.00 0.00 0.00 0.02 0.09 0.19 0.28 0.45 0.61 0.64 0.65 0.74 0.83 0.90 0.90 0.85 0.84 0.79 0.67 0.60 0.56 0.57 0.61 0.60 0.58 0.55 0.47 0.40 0.37 0.33 0.28 0.27 0.29 0.33 0.37 0.42 0.45 0.42 0.40 0.38", "r²SCAN, half a hole": "0.00 0.00 0.00 0.01 0.05 0.11 0.18 0.32 0.51 0.64 0.64 0.66 0.69 0.76 0.86 0.94 1.00 1.02 0.97 0.89 0.80 0.73 0.73 0.76 0.76 0.75 0.68 0.60 0.56 0.49 0.40 0.35 0.34 0.36 0.39 0.45 0.49 0.48 0.46 0.44 0.42", "LAK, whole hole": "0.00 0.00 0.00 0.00 0.03 0.13 0.21 0.30 0.46 0.58 0.59 0.64 0.75 0.82 0.88 0.88 0.83 0.81 0.76 0.64 0.56 0.53 0.54 0.59 0.58 0.56 0.52 0.44 0.38 0.37 0.33 0.28 0.27 0.30 0.34 0.38 0.43 0.44 0.41 0.39 0.36"}, "peaks_in_eV_(and_Mb)": {"r²SCAN, whole hole": "535.3 (0.91), 539.7 (0.61), 546.4 (0.45)", "r²SCAN, half a hole": "536.3 (1.02), 539.6 (0.76), 546.0 (0.49)", "LAK, whole hole": "535.2 (0.89), 539.7 (0.59), 546.3 (0.45)"}, "edge_eV": {"r²SCAN, whole hole": 531.36, "r²SCAN, half a hole": 531.29, "LAK, whole hole": 531.28}, "mean_energy_eV": {"r²SCAN, whole hole": 538.46, "r²SCAN, half a hole": 538.68, "LAK, whole hole": 538.44}}, "absorption_with_the_defect": {"cross-section_in_Mb_at_every_0.5_eV_from_528_eV": {"r²SCAN, whole hole": "0.00 0.00 0.00 0.00 0.01 0.08 0.27 0.42 0.69 0.96 0.84 0.60 0.59 0.71 0.77 0.72 0.66 0.63 0.62 0.58 0.55 0.51 0.50 0.51 0.55 0.62 0.65 0.60 0.50 0.42 0.39 0.37 0.37 0.41 0.46 0.43 0.38 0.35 0.34 0.32 0.32", "r²SCAN, half a hole": "0.00 0.00 0.00 0.00 0.02 0.10 0.24 0.43 0.71 0.96 0.89 0.71 0.66 0.76 0.86 0.85 0.80 0.79 0.75 0.72 0.67 0.61 0.58 0.59 0.66 0.76 0.80 0.71 0.60 0.53 0.49 0.46 0.47 0.51 0.51 0.46 0.43 0.42 0.39 0.36 0.37", "LAK, whole hole": "0.00 0.00 0.00 0.00 0.02 0.15 0.32 0.46 0.78 0.87 0.65 0.54 0.62 0.75 0.76 0.69 0.64 0.62 0.60 0.55 0.52 0.48 0.47 0.50 0.55 0.60 0.61 0.56 0.47 0.42 0.40 0.38 0.38 0.41 0.44 0.42 0.37 0.35 0.34 0.32 0.32"}, "peaks_in_eV_(and_Mb)": {"r²SCAN, whole hole": "532.6 (0.97), 535.0 (0.77), 540.9 (0.65), 545.1 (0.46)", "r²SCAN, half a hole": "532.6 (0.97), 535.2 (0.87), 540.9 (0.80), 544.7 (0.52)", "LAK, whole hole": "532.3 (0.89), 534.7 (0.77), 540.8 (0.62), 545.0 (0.44)"}, "edge_eV": {"r²SCAN, whole hole": 530.95, "r²SCAN, half a hole": 531.03, "LAK, whole hole": 530.78}, "mean_energy_eV": {"r²SCAN, whole hole": 538.41, "r²SCAN, half a hole": 538.58, "LAK, whole hole": 538.37}}, "change_from_the_perfect_film_eV": {"edge": {"r²SCAN, whole hole": -0.41, "r²SCAN, half a hole": -0.26, "LAK, whole hole": -0.51}, "mean energy": {"r²SCAN, whole hole": -0.05, "r²SCAN, half a hole": -0.1, "LAK, whole hole": -0.07}}, "run_times": ["r²SCAN ground state, with core levels and field gradients, in VASP, 2 runs (153 to 154 atoms): 403 to 414 s each on 16 vCPUs (AMD EPYC, Intel Xeon).", "r²SCAN single point with a core hole, and its absorption at that density, in VASP, 2 runs (153 to 154 atoms): 1,785 to 1,913 s each on 16 vCPUs (AMD EPYC).", "r²SCAN single point with half a core hole, and its absorption at that density, in VASP, 2 runs (153 to 154 atoms): 1,754 to 2,350 s each on 16 vCPUs (AMD EPYC).", "LAK single point with a core hole, and its absorption at that density, in VASP, 2 runs (153 to 154 atoms): 2,463 to 2,467 s each on 16 vCPUs (AMD EPYC).", "LAK ground state, with core levels and field gradients, in VASP, 2 runs (153 to 154 atoms): 427 to 978 s each on 16 vCPUs (Intel Xeon)."]}